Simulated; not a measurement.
{"formula": "LaYCuZn", "space_group": "F-43m", "property": "relaxed structure and formation energy", "method": {"name": "r²SCAN", "program": "dft", "known_error": "On alloys and other crystals with few anions or none in our tests, it missed measured formation enthalpies by 0.05 eV per atom and volumes by 1.5% on average. Its competing phases and elements may have used any of our builds. Put on one zero, their energies agreed within 0.13 meV per atom in nine of ten, but about one magnetic run in fifty ended in another state."}, "notes": ["A learned potential took the relaxation's first steps, and DFT finished it. No distortion of lower symmetry was looked for, except any that an order of spins or orbitals brings, so the crystal may be unstable against one.", "The hull is built from a list of measured and predicted phases of these elements, in the same method. Most of those were relaxed by a learned potential and then loosely by DFT, which in a few left the potential's cell as it was.", "In our tests the cohesive energies of 22 transition metals missed by 0.4 eV per atom on average, and a compound carries its elements' errors in proportion.", "The states at the Fermi level are averaged over about 0.1 eV.", "Our list of phases has no other structure of this formula, so none was compared."], "values": {"formation_energy_eV_per_atom": -0.226, "energy_above_hull_meV_per_atom": 59, "cohesive_energy_eV_per_atom": 3.58, "band_gap_eV": 0.0, "states_at_fermi_level_per_eV_per_atom": 0.66, "unenhanced_sommerfeld_coefficient_mJ_per_K2_per_mol_of_atoms": 1.55, "density_g_per_cm3": 6.26, "volume_Å3_per_atom": 23.67, "magnetic_order": "none", "dimensions_of_bonding": 3, "is_polar": false, "nearest_neighbours_Å": {"La–Cu": 3.13, "La–Zn": 3.13, "Y–Cu": 3.13}, "neighbours": {"La": "4 Cu at 3.13 Å, 4 Zn at 3.13 Å and 6 Y at 3.62 Å", "Y": "4 Cu at 3.13 Å, 4 Zn at 3.13 Å and 6 La at 3.62 Å", "Cu": "4 Y at 3.13 Å and 4 La at 3.13 Å", "Zn": "4 La at 3.13 Å and 4 Y at 3.13 Å"}, "shortest_distances_of_other_pairs_Å": {"Cu–Zn": 3.62}, "lowest_mixture_of_other_formulas": [{"formula": "YCu", "space_group": "Pnma", "share_of_atoms": 0.5, "formation_energy_eV_per_atom": -0.242, "structure_is_from": "the Materials Project"}, {"formula": "LaZn", "space_group": "Pm-3m", "share_of_atoms": 0.5, "formation_energy_eV_per_atom": -0.329, "structure_is_from": "the Materials Project"}], "energy_above_that_mixture_meV_per_atom": 59}, "structure": {"cell": {"a": 7.235}, "sites": [["La", "4a", 0, 0, 0], ["Y", "4b", 0.5, 0.5, 0.5], ["Cu", "4c", 0.25, 0.25, 0.25], ["Zn", "4d", 0.75, 0.75, 0.75]], "relaxed_in": "r²SCAN", "before_relaxation": {"source": "a calculated one from the Alexandria database", "space_group": "F-43m", "cell": {"a": 7.264}, "sites": [["La", "4a", 0, 0, 0], ["Y", "4b", 0.5, 0.5, 0.5], ["Cu", "4c", 0.25, 0.25, 0.25], ["Zn", "4d", 0.75, 0.75, 0.75]]}}, "notes_on_the_results": {"notes": ["The formation energy is relative to double hcp La, hcp Y (ferromagnetic in r²SCAN, unlike the real metal; the moments lower that metal by about 40 meV per Y atom), fcc Cu and hcp Zn.", "No lower state came from starting with parallel or opposed spins."]}, "run_times": {"relaxation_and_ground_state": ["The learned potential PET-MAD, first guess at the structure, which DFT may not use (4 atoms): 11 s on 4 vCPUs (Intel Xeon).", "r²SCAN single point, 9 runs: from 4 s (4 atoms, 7×7×7 k-mesh, light settings) to 27 s (8 atoms, 256 k-points, spin-polarised, light settings) on 4 vCPUs, summing to 95 s.", "r²SCAN relaxation, 2 runs (4 atoms, 4 steps): 9 s (432 k-points) and 15 s (13×13×13 k-mesh) on 4 vCPUs.", "r²SCAN single point with band energies (4 atoms, 8×8×8 k-mesh, bands at 96 k-points): 11 s on 4 vCPUs (Intel Xeon).", "Together these used 9.4 vCPU-minutes."]}}